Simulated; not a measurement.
{"formula": "CsIn3", "space_group": "I-4m2", "property": "Bader charges", "method": {"name": "r²SCAN, with Bader's analysis of the density", "program": "our DFT code", "known_error": "In our tests on over 100 crystals, our DFT code's and VASP's mean charges of an element differed by 0.01 e in the median, and by about 0.3 e at most, in perchlorates, where our DFT code's match a calculation with all the electrons."}, "notes": ["Sites are numbered by element in the order of the structure's list, and are given only where an element's atoms differ by 0.05 e or more.", "A Bader charge is not an oxidation state: in a salt it's usually smaller, and in an alloy it also counts how the atoms share the space.", "Our own script averages the atoms' charges, and gives any maximum of the density on a bond between two like atoms of a non-metal or metalloid to those atoms."], "caution": "The crystal's structure or ground state is in some doubt; see the notes after the results.", "values": {"mean_charges_e": {"Cs": 0.7, "In": -0.23}, "charges_of_unlike_sites_e": {"In1": -0.15, "In2": -0.23, "In3": -0.26}, "mean_basin_volumes_Å3": {"Cs": 40.8, "In": 34.1}}, "structure": {"cell": {"a": 7.128, "c": 16.921}, "sites": [["Cs", "2a", 0, 0, 0], ["Cs", "4f", 0, 0.5, 0.1271], ["In", "2b", 0, 0, 0.5], ["In", "8i", 0.2068, 0, 0.221], ["In", "8i", 0.3035, 0, 0.3911]], "relaxed_in": "r²SCAN", "starting_structure": "a measured one from the Crystallography Open Database"}, "ground_state": {"method": "r²SCAN", "program": "our DFT code", "energy_above_hull_meV_per_atom": 0, "magnetic_order": "none"}, "notes_on_the_results": {"notes": ["The remaining notes are on the crystal's structure and ground state.", "In r²SCAN, a gap as narrow as this crystal's is often half the real one, or less."]}, "run_times": {"this_property": ["Our DFT code, r²SCAN single point with Bader charges (12 atoms, 147 k-points): 27 s on 4 vCPUs (AMD EPYC)."]}}